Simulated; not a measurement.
{"formula": "CaNi5Si2", "space_group": "Immm", "property": "electric field gradients and quadrupole couplings", "method": {"name": "r²SCAN", "program": "our DFT code", "known_error": "In our tests on 74 crystals, 83 quadrupole couplings of various elements lay typically 10% from the measured ones, and within 25% four times in five, though small ones can be far off."}, "notes": ["The gradients are for atoms at rest. Vzz is the tensor's principal value of largest size. A coupling is the size of eQVzz/h, for the isotope's tabulated quadrupole moment Q (Stone, IAEA, INDC(NDS)-0833, 2021). A site's number counts its element's sites in the structure's order."], "caution": "Some of these results are doubtful; see the notes after them.", "values": {"sites": {"Ca": {"Vzz_1e21_V_per_m2": -1.28, "asymmetry": 0.23, "Vzz_axis": "along a", "isotope": "43Ca", "quadrupole_coupling_size_MHz": 1.26, "highest_NQR_line_MHz": 0.268}, "Ni1": {"Vzz_1e21_V_per_m2": -1.19, "asymmetry": 0.48, "isotope": "61Ni", "quadrupole_coupling_size_MHz": 4.66, "highest_NQR_line_MHz": 2.42}, "Ni2": {"Vzz_1e21_V_per_m2": 1.03, "asymmetry": 0.6, "isotope": "61Ni", "quadrupole_coupling_size_MHz": 4.02, "highest_NQR_line_MHz": 2.13}, "Si": {"Vzz_1e21_V_per_m2": 2.07, "asymmetry": 0.0}}}, "structure": {"cell": {"a": 3.55, "b": 6.529, "c": 9.133}, "sites": [["Ca", "2a", 0, 0, 0], ["Ni", "2d", 0.5, 0, 0.5], ["Ni", "8l", 0, 0.1876, 0.3489], ["Si", "4j", 0.5, 0, 0.257]], "relaxed_in": "r²SCAN", "starting_structure": "a calculated one from the Alexandria database"}, "ground_state": {"method": "r²SCAN", "program": "our DFT code", "energy_above_hull_meV_per_atom": 34, "magnetic_order": "none"}, "notes_on_the_results": {"notes": ["The gradient at Ni1 and Ni2 is less sure than the known error says. In our repeats of gradients over 0.3 × 10²¹ V/m² that passed our other checks, our DFT code's and VASP's sizes differed by over a quarter at 17 of 48 sites of Ni and 12 of 44 of Ir, against 4% of all others.", "At Ni1, Ni2 and Si, a coarser mesh of k-points may change the gradient by up to a quarter, or by 0.04 × 10²¹ V/m² where it is small."]}, "run_times": {"this_property": ["Our DFT code, r²SCAN single point with electric field gradients, 2 runs (8 atoms): 13 s (1,728 k-points) and 22 s (3,888 k-points) on 16 vCPUs (AMD EPYC)."]}}